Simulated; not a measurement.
{"formula": "Mg2Ge3O8", "space_group": "C2/m", "property": "relaxed structure and formation energy", "method": {"name": "r²SCAN", "program": "dft", "known_error": "On oxides and halides in our tests, it missed measured formation enthalpies by 0.07 eV per atom and volumes by 1% on average. Its competing phases and elements may have used any of our builds. Put on one zero, their energies agreed within 0.13 meV per atom in nine of ten, but about one magnetic run in fifty ended in another state."}, "notes": ["A learned potential took the relaxation's first steps, and DFT finished it. No distortion of lower symmetry was looked for, except any that an order of spins or orbitals brings, so the crystal may be unstable against one.", "The hull is built from a list of measured and predicted phases of these elements, in the same method. Most of those were relaxed by a learned potential and then loosely by DFT, which in a few left the potential's cell as it was.", "A label such as Ge1 counts that element's sites, in the structure's order.", "The formation energy is relative to hcp Mg, diamond Ge and O₂ molecules.", "Our list of phases has no other structure of this formula, so none was compared.", "The gap in r²SCAN is typically 20 to 30% too narrow, by our tests."], "structure": {"cell": {"a": 9.912, "b": 5.691, "c": 4.882, "beta": 102.67}, "sites": [["Mg", "4i", 0.2874, 0, 0.8953], ["Ge", "2a", 0, 0, 0], ["Ge", "4h", 0, 0.2603, 0.5], ["O", "4i", 0.0999, 0, 0.3728], ["O", "4i", 0.3946, 0, 0.5992], ["O", "8j", 0.1135, 0.2262, 0.8697]], "relaxed_in": "r²SCAN", "before_relaxation": {"source": "a calculated one from the Alexandria database", "space_group": "C2/m", "cell": {"a": 10.041, "b": 5.772, "c": 4.954, "beta": 102.73}, "sites": [["Mg", "4i", 0.288, 0, 0.8953], ["Ge", "2a", 0, 0, 0], ["Ge", "4h", 0, 0.2604, 0.5], ["O", "4i", 0.1003, 0, 0.3725], ["O", "4i", 0.3946, 0, 0.5993], ["O", "8j", 0.1144, 0.2259, 0.87]]}}, "values": {"formation_energy_eV_per_atom": -2.191, "energy_above_hull_meV_per_atom": 37, "cohesive_energy_eV_per_atom": 5.1, "band_gap_eV": 4.16, "gap_is_direct": false, "least_direct_gap_eV": 4.46, "density_g_per_cm3": 4.88, "volume_Å3_per_atom": 10.34, "magnetic_order": "none", "dimensions_of_bonding": 3, "is_polar": false, "nearest_neighbours_Å": {"Ge–O": 1.85, "Mg–O": 1.97}, "neighbours": {"Mg": "5 O (1 at 1.97, 2 at 2.05 and 2 at 2.13 Å) [distorted MgO₅ square pyramid; 1 more O at 2.81 Å]", "Ge1": "6 O (2 at 1.87 and 4 at 1.91 Å) [GeO₆ octahedron, angles 84 to 96°]", "Ge2": "6 O (2 at 1.85, 2 at 1.92 and 2 at 1.96 Å) [GeO₆ octahedron, angles 82 to 97°]", "O1": "3 Ge (1 at 1.87 and 2 at 1.96 Å)", "O2": "2 Ge at 1.85 Å and 1 Mg at 1.97 Å", "O3": "2 Ge at 1.91 and 1.92 Å and 2 Mg at 2.05 and 2.13 Å"}, "shortest_distances_of_other_pairs_Å": {"Ge–Ge": 2.73, "Mg–Ge": 3.0, "Mg–Mg": 3.17}, "lowest_mixture_of_other_formulas": [{"formula": "MgGeO3", "space_group": "C2/c", "share_of_atoms": 0.769, "formation_energy_eV_per_atom": -2.351, "structure_is_from": "the Materials Project"}, {"formula": "GeO2", "space_group": "P4_2/mnm", "share_of_atoms": 0.231, "formation_energy_eV_per_atom": -1.818, "structure_is_from": "the Materials Project"}], "energy_above_that_mixture_meV_per_atom": 37}, "notes_on_the_results": {"notes": ["Through its 5 O, Mg shares edges with 2 Mg and 1 Ge, and corners with 8 Ge. Through its 6 O, Ge1 shares edges with 2 Mg and 4 Ge, and corners with 4 Mg. Through its 6 O, Ge2 shares edges with 4 Ge, and corners with 6 Mg.", "The relaxed crystal is itself among the listed phases, one from Alexandria.", "No moments survive from a start with parallel spins.", "The band gap is indirect, from a point near k = (0.15, 0.48, −0.29) to Γ. The least direct gap lies at Γ. Here k is in the reciprocal axes of the conventional cell."]}, "run_times": {"relaxation_and_ground_state": ["The learned potential PET-MAD, first guess at the structure, which DFT may not use (13 atoms): 15 s on 4 vCPUs (AMD EPYC).", "r²SCAN single point, 2 runs (13 atoms): 9 s (64 k-points, spin-polarised) and 9 s (320 k-points) on 4 vCPUs (Intel Xeon 6975P-C).", "r²SCAN relaxation (13 atoms, 64 k-points, 4 steps): 9 s on 4 vCPUs (Intel Xeon 6975P-C).", "r²SCAN single point with band energies, 3 runs (13 atoms, 64 k-points): from 7 s (bands at 20 k-points) to 19 s (bands at 134 k-points) on 4 vCPUs (Intel Xeon 6975P-C), summing to 33 s.", "Together these used 5.0 vCPU-minutes."]}}